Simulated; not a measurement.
{"formula": "SrAgTeF", "space_group": "P4/nmm", "property": "electronic permittivity and Born charges", "method": {"name": "HSE06 perturbation theory, with the ions held, on the structure from r²SCAN", "program": "dft", "known_error": "In our tests of HSE06 on 19 crystals without moments, the electronic permittivity was typically 2% from the measured one, and at worst 35% too low."}, "notes": ["The indices and the reflectance, at normal incidence, hold well below the gap and above the vibrations, and the polarisability is by Clausius and Mossotti's relation. A single permittivity is a mean over directions, and the single index and the reflectance follow from the mean electronic permittivity. The principal indices are listed lowest first, and the birefringence is their spread.", "Tensors have x along a and y in the plane of a and b, and a Born tensor is that of the atom at its site's listed position, with a row for each direction of the field.", "The structure's stability wasn't tested in HSE06.", "The values leave out spin–orbit coupling.", "The remaining notes are on the crystal's structure and ground state.", "r²SCAN puts Cu's and Ag's filled d levels too high, so such a compound's gap is typically 0.6 to 1.1 eV too narrow, and can close.", "With spin–orbit coupling a gap in r²SCAN is usually too narrow, so it needn't be nearer the real one than the gap without."], "structure": {"origin_choice": 2, "cell": {"a": 4.333, "c": 9.692}, "sites": [["Ag", "2a", 0.75, 0.25, 0], ["Sr", "2c", 0.25, 0.25, 0.3656], ["Te", "2c", 0.25, 0.25, 0.8013], ["F", "2b", 0.75, 0.25, 0.5]], "relaxed_in": "r²SCAN", "starting_structure": "a calculated one from the Materials Project"}, "values": {"electronic_permittivity": 5.5, "refractive_index": 2.35, "principal_refractive_indices": [2.158, 2.435, 2.435], "birefringence": 0.277, "reflectance_below_the_gap": 0.162, "electronic_polarisability_Å3_per_formula_unit": 13.0, "electronic_permittivity_tensor": [[5.93, 0, 0], [0, 5.93, 0], [0, 0, 4.66]], "born_charges_e": [{"site": "Ag", "mean": 0.94, "tensor": [[1.09, 0, 0], [0, 1.09, 0], [0, 0, 0.65]]}, {"site": "Sr", "mean": 2.94, "tensor": [[2.71, 0, 0], [0, 2.71, 0], [0, 0, 3.38]]}, {"site": "Te", "mean": -2.06, "tensor": [[-2.34, 0, 0], [0, -2.34, 0], [0, 0, -1.5]]}, {"site": "F", "mean": -1.82, "tensor": [[-1.47, 0, 0], [0, -1.47, 0], [0, 0, -2.53]]}]}, "ground_state": {"method": "r²SCAN", "program": "dft", "energy_above_hull_meV_per_atom": 0, "magnetic_order": "none"}, "run_times": {"this_property": ["HSE06 single point (8 atoms, 32 k-points): 20 s on 16 vCPUs (AMD EPYC).", "HSE06 DFPT permittivity and Born charges with their ground state (8 atoms, 32 k-points, 400-point k-mesh for the field's response in a reduced basis, 18-point k-mesh for the exact exchange in that response): 5.5 min on 32 vCPUs (AMD EPYC).", "Together these used 3.0 vCPU-hours."]}}